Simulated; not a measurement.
{"formula": "AgCuPO4", "space_group": "P2_1/c", "property": "effective masses", "method": {"name": "r²SCAN without spin–orbit coupling or phonons, as the bare bands' conductivity masses, averaged over each edge's carriers at 300 K", "program": "The DFT code and BoltzTraP2 26.3.1", "known_error": "We have no test on magnets or on bands as narrow as its electrons' and holes', whose masses depend strongly on the functional, and whose real carriers often hop as small polarons."}, "notes": ["A carrier's mass is the harmonic mean over directions.", "The distance to the next band is the least at one k-point, among the states within 0.1 eV of the edge.", "The moments are held in their order, which a real crystal may have lost at 300 K. Another order, even of nearly the same energy, can halve or double a heavy mass.", "Values are capped at 50 mₑ. A heavier mass is only rough, and the interpolation's noise can make it far too light.", "Coordinates of k are in the reciprocal axes of the conventional cell.", "The remaining notes are on the crystal's structure and ground state.", "r²SCAN binds monovalent Cu in oxides too weakly against divalent Cu and the metal, by about 0.1 eV for each Cu atom in our test against measurement. So it makes Cu₂O unstable against CuO and Cu, though the real one is stable.", "r²SCAN can choose the wrong magnetic order, or give one to a crystal that really has none."], "caution": "Some of these results are doubtful; see the notes after them.", "values": {"electron_mass_mₑ": 29, "electron_masses_by_direction_mₑ": {"along b": 14, "at 17° from c": 40, "at 17° from the normal to the bc plane": "over 50"}, "electron_density_of_states_mass_mₑ": 19, "effective_density_of_conduction_states_at_300_K_per_cm3": 2e+21, "conduction_bottom_at": "zone-boundary point k = (0.5, 0.5, 0)", "distance_to_the_next_conduction_band_of_its_spin_eV": 0.0, "hole_mass_mₑ": 16, "hole_masses_by_direction_mₑ": {"along c": 9.4, "along b": 14, "normal to the bc plane": "over 50"}, "hole_density_of_states_mass_mₑ": 19, "effective_density_of_valence_states_at_300_K_per_cm3": 2e+21, "valence_top_at": "near k = (0.5, 0.35, 0)", "distance_to_the_next_valence_band_of_its_spin_eV": 0.0}, "structure": {"cell": {"a": 7.865, "b": 5.594, "c": 7.535, "beta": 98.68}, "sites": [["Ag", "4e", 0.0688, 0.1195, 0.3071], ["Cu", "4e", 0.4076, 0.1203, 0.6384], ["P", "4e", 0.2754, 0.6172, 0.4912], ["O", "4e", 0.1053, 0.7473, 0.4892], ["O", "4e", 0.2723, 0.0143, 0.8123], ["O", "4e", 0.3109, 0.0592, 0.1519], ["O", "4e", 0.4274, 0.6965, 0.0192]], "relaxed_in": "r²SCAN", "starting_structure": "a measured one from the Crystallography Open Database"}, "ground_state": {"method": "r²SCAN", "program": "dft", "energy_above_hull_meV_per_atom": 3, "magnetic_order": "antiferromagnetic"}, "notes_on_the_results": {"notes": ["The conduction band comes within 0.02 eV of its bottom at the zone-boundary point k = (0, 0.5, 0) too.", "Electrons, whose edge lies at the zone-boundary point k = (0.5, 0.5, 0): 14.4 mₑ along b, 40.5 at 17° from c and 90 at 17° from the normal to the bc plane, with a harmonic mean of 28.5. Their band comes within 0.02 eV of that edge at the zone-boundary point k = (0, 0.5, 0), where the gap counts as direct. Their density-of-states mass, with all bands and valleys, is 18.7 mₑ. At the edge's own wavevector, the next band of its spin lies 0.06 eV higher. Among the states within 0.1 eV of the edge, that vertical distance falls to zero.", "The valence band comes within 0.02 eV of its top at the zone-boundary point k = (0, 0.5, 0) too.", "Holes, whose edge lies at a point near k = (0.5, 0.35, 0): 9.45 mₑ along c, 14.3 along b and 79 normal to the bc plane, with a harmonic mean of 15.9. Their band comes within 0.02 eV of that edge at the zone-boundary point k = (0, 0.5, 0), where the gap counts as direct. Their density-of-states mass, with all bands and valleys, is 18.6 mₑ. At the edge's own wavevector, the next band of its spin lies 0.06 eV lower. Among the states within 0.1 eV of the edge, that vertical distance falls to zero.", "HSE06 puts a band edge in another valley, so the masses may differ from these.", "The gap of these bands, 1.00 eV, is well under HSE06's, 3.00, but HSE06 can overstate the gaps of such compounds, so either may be the nearer.", "The remaining notes are on the crystal's structure and ground state.", "Without a U, the gap in r²SCAN of a compound with moments on an open d shell can be several times too narrow."]}, "run_times": {"this_property": ["r²SCAN single point with band energies, 6 runs (28 atoms, 120 k-points, spin-polarised): from 44 s (bands at 2 k-points) to 3.3 min (bands at 320 k-points) on 16 vCPUs (AMD EPYC), summing to 11 min.", "BoltzTraP2, band interpolation and Boltzmann transport (28 atoms, 12 bands, 328 irreducible k-points): 6 s on 4 vCPUs (Intel Xeon).", "Together these used 3.0 vCPU-hours."]}}